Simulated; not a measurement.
{"formula": "Fe5O8", "space_group": "C2/m", "property": "relaxed structure and formation energy", "method": {"name": "r²SCAN+U (U = 2.5 eV on Fe)", "program": "dft", "known_error": "On oxides and halides with a U in our tests, it missed measured formation enthalpies by 0.03 eV per atom and volumes by 1% on average. Its competing phases and elements may have used any of our builds. Put on one zero, their energies agreed within 0.13 meV per atom in nine of ten, but about one magnetic run in fifty ended in another state."}, "notes": ["The hull is built from a list of measured and predicted phases of these elements, in the same method. Most of those were relaxed by a learned potential and then loosely by DFT, which in a few left the potential's cell as it was.", "The energies of the metals with a U, and of O₂, F₂ and Cl₂, each have a shift that is fitted to measured formation enthalpies.", "A label such as Fe1 counts that element's sites, in the structure's order.", "The formation energy is relative to Fe's fitted energy and O₂'s fitted energy.", "In our tests on oxides, the gap in r²SCAN with a U missed measured ones by 0.5 eV on average, and was about as often too wide as too narrow.", "r²SCAN+U can choose the wrong magnetic order, or give one to a crystal that really has none."], "caution": "Some of these results are doubtful; see the notes after them.", "values": {"formation_energy_eV_per_atom": -1.554, "energy_above_hull_meV_per_atom": 83, "band_gap_eV": 0.41, "gap_is_direct": false, "least_direct_gap_eV": 0.59, "density_g_per_cm3": 4.82, "volume_Å3_per_atom": 10.79, "magnetic_order": "ferrimagnetic", "kind_of_order_is_decided_in_this_method": true, "net_moment_μB_per_formula_unit": 4.0, "dimensions_of_bonding": 3, "is_polar": false, "nearest_neighbours_Å": {"Fe–O": 1.81}, "neighbours": {"Fe1": "6 O (2 at 1.81 and 4 at 2.01 Å) [FeO₆ octahedron, uneven bonds, angles 83 to 97°]", "Fe2": "6 O (2 at 1.94, 2 at 2.03 and 2 at 2.07 Å) [FeO₆ octahedron, angles 80 to 95°]", "Fe3": "5 O (1 at 1.84, 2 at 1.99 and 2 at 2.07 Å) [FeO₅ square pyramid]", "O1": "3 Fe (1 at 1.81 and 2 at 2.03 Å)", "O2": "3 Fe (1 at 1.84 and 2 at 1.94 Å)", "O3": "4 Fe (1 at 1.99, 1 at 2.01 and 2 at 2.07 Å)"}, "shortest_distances_of_other_pairs_Å": {"Fe–Fe": 2.81}, "lowest_mixture_of_other_formulas": [{"formula": "Fe2O3", "space_group": "R-3c", "share_of_atoms": 0.962, "formation_energy_eV_per_atom": -1.703, "structure_is_from": "the Materials Project"}, {"formula": "O2", "share_of_atoms": 0.038}], "energy_above_that_mixture_meV_per_atom": 83}, "structure": {"cell": {"a": 9.654, "b": 5.815, "c": 5.033, "beta": 96.66}, "sites": [["Fe", "2a", 0, 0, 0], ["Fe", "4h", 0, 0.2582, 0.5], ["Fe", "4i", 0.2924, 0, 0.9339], ["O", "4i", 0.0996, 0, 0.3271], ["O", "4i", 0.3918, 0, 0.6438], ["O", "8j", 0.1285, 0.2293, 0.8576]], "relaxed_in": "r²SCAN+U (U = 2.5 eV on Fe)", "before_relaxation": {"source": "a guess, made by putting other elements into another crystal's structure, and relaxing or resizing it with learned potentials", "space_group": "C2/m", "cell": {"a": 10.212, "b": 5.752, "c": 4.901, "beta": 109.55}, "sites": [["Fe", "2a", 0, 0, 0], ["Fe", "4h", 0, 0.2626, 0.5], ["Fe", "4i", 0.2735, 0, 0.8431], ["O", "4i", 0.112, 0, 0.4257], ["O", "4i", 0.3946, 0, 0.6095], ["O", "8j", 0.1236, 0.2344, 0.9009]]}}, "notes_on_the_results": {"notes": ["DFT reaches this structure both by itself and after a learned potential has taken the relaxation's first steps. No distortion of lower symmetry was looked for, except any that an order of spins or orbitals brings, so the crystal may be unstable against one.", "The crystal's relaxation moved far from the starting structure.", "Through its 6 O, Fe1 shares edges with 6 Fe, and corners with 4 Fe (Fe–O–Fe 123°). Through its 6 O, Fe2 shares edges with 4 Fe, and corners with 6 Fe (Fe–O–Fe 123 to 130°). Through its 5 O, Fe3 shares edges with 3 Fe, and corners with 8 Fe (Fe–O–Fe 123 to 130°).", "Another structure of this formula, one from the Materials Project in space group P4_332, lies 8 meV per atom below the crystal. That structure has a formation energy of −1.562 eV per atom and 11.1 Å³ per atom, and is listed with 52 atoms in its primitive cell. On its own mesh of k-points, that structure's gap is zero in r²SCAN+U (a full calculation may find another magnetic order, and a gap that differs by about 1 eV).", "Occupations of the d shells' natural orbitals, out of 1 for each spin, with U = 2.5 eV on Fe: Fe1, majority 1.00 × 3, 0.99, 0.71 and minority 0.40, 0.31, 0.17, 0.15, 0.10; Fe2, majority 1.00 × 3, 0.99, 0.98 and minority 0.28, 0.25, 0.10, 0.09 × 2; Fe3, majority 1.00, 0.99 × 4 and minority 0.25, 0.22, 0.15 × 2, 0.07.", "The electrons with a U may settle in several states, and this is the lowest that a search found in this cell.", "The band gap is indirect, from Γ to the zone-boundary point k = (0, 0, 0.5). Both edges of the gap belong to the majority spin. The least direct gap within one spin lies at a point near k = (0.18, 0, 0.46). Here k is in the reciprocal axes of the conventional cell."]}, "run_times": {"relaxation_and_ground_state": ["The learned potential PET-OMat, first guess at the structure, which DFT may not use (13 atoms): 10 s on 4 vCPUs (AMD EPYC).", "r²SCAN+U single point, 19 runs (13 atoms): from 7 s (135 k-points, light settings) to 24 s (135 k-points, spin-polarised, light settings) on 4 vCPUs (AMD EPYC), summing to 4.8 min.", "r²SCAN+U single point, 30 runs (spin-polarised): from 8 s (26 atoms, 72 k-points, light settings) to 31 s (26 atoms, 75 k-points, light settings) on 16 vCPUs, summing to 6.5 min.", "r²SCAN+U search for the lowest filling of the orbitals, 3 runs (13 atoms, spin-polarised, light settings): from 10 s to 35 s (both of those: 3×3×3 k-mesh) on 4 vCPUs (AMD EPYC), summing to 77 s.", "r²SCAN+U relaxation, 6 runs (spin-polarised): from 15 s (13 atoms, 135 k-points, 7 steps) to 34 s (13 atoms, 288 k-points, 9 steps) on 16 vCPUs (AMD EPYC), summing to 2.2 min.", "r²SCAN+U single point with band energies, 4 runs (13 atoms, 288 k-points, spin-polarised): from 9 s (bands at 26 k-points) to 20 s (bands at 217 k-points) on 16 vCPUs, summing to 52 s.", "Together these used 3.0 vCPU-hours."]}}